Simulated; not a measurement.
{"formula": "Ca2Pd2Au15", "space_group": "R-3m", "property": "orbital make-up of the electronic states", "method": {"name": "r²SCAN, with Löwdin's projections of the states", "program": "our DFT code", "known_error": "In our tests on 61 crystals, our DFT code and VASP agreed within 0.05 eV on a centre and 1 point on a share nine times in ten, but another choice of orbitals often changes a share by 10 to 60% of itself, and typically moves a centre by 0.1 eV, or by 0.3 for an early metal's d and 0.7 for a metal's p."}, "notes": ["Our DFT code projects the states on free atoms' orbitals, made orthogonal by Löwdin's method, and our own script averages over energy, so counts and shares are approximate.", "A shell's centre is the mean energy of the middle 80% of its filled states, over all its element's atoms, and its marks are the means around their 10% and 90% points. Its count includes its share of the bonds, so a formally empty shell has one too.", "Energies are from the Fermi level, and states are counted down to −12 eV. A shell may have gaps between its marks, so its centre is a mean and needn't be a level. Weight in a distant band can pull a mark far out, and the centre too.", "Densities of states are of both spins, and are converged to about 5%, except beside narrow peaks and in dips. Those at the Fermi level are averaged over about 0.1 eV, so beside a steep edge they take in its tail.", "The empty d shell of Ca is projected on for the shares, and not for the counts.", "The d shell of Ca is wide enough to take in part of the neighbours' states, so its weight at the Fermi level can be too high.", "These states are calculated without spin–orbit coupling, which would split Au 5d."], "caution": "Some of these results are doubtful; see the notes after them.", "structure": {"cell": {"a": 9.521, "c": 13.982}, "sites": [["Ca", "6c", 0, 0, 0.3278], ["Pd", "6c", 0, 0, 0.0992], ["Au", "9d", 0.5, 0, 0.5], ["Au", "18f", 0.3026, 0, 0], ["Au", "18h", 0.1644, 0.8356, 0.4835]], "relaxed_in": "r²SCAN", "starting_structure": "a calculated one from the Alexandria database"}, "values": {"filled_shells": {"Pd 4d": {"electrons_per_atom": 9.6, "centre_eV": -1.84, "lower_mark_eV": -4.1, "upper_mark_eV": -0.9}, "Au 5d": {"electrons_per_atom": 9.8, "centre_eV": -4.41, "lower_mark_eV": -6.3, "upper_mark_eV": -2.4}}, "states_at_the_fermi_level_per_eV_per_atom": 0.29, "mean_states_per_eV_per_atom_in_ranges_from_the_fermi_level": {"−1.5 to 0 eV": 0.56, "−0.3 to 0 eV": 0.3, "0 to 0.3 eV": 0.28, "0 to 1.5 eV": 0.32}, "shares_at_the_fermi_level_percent": {"Au 5d": 23, "Pd 4d": 10, "Ca 3d": 7, "the rest": 59}, "states_at_the_fermi_level_per_eV_per_atom_of_its_element": {"Ca 3d": 0.2, "Pd 4d": 0.28, "Au 5d": 0.086}}, "ground_state": {"method": "r²SCAN", "program": "our DFT code", "energy_above_hull_meV_per_atom": 41, "magnetic_order": "none"}, "notes_on_the_results": {"notes": ["Within 1.5 eV of the Fermi level the density of states, per eV and atom and averaged over about 0.1 eV, is highest (1.17) at the lower end of that range. Within 1.5 eV of the Fermi level it is lowest (0.24) at +0.35 eV.", "The rest of the states lies in shells that aren't named, such as most elements' outer s, or in no orbital, as between the atoms. At the Fermi level it is so large that the named shells are a poor description. Most metals' empty p shells aren't projected on, so their neighbours' counts and shares take in part of that weight."]}, "run_times": {"this_property": ["Our DFT code, r²SCAN single point with density of states, 2 runs (19 atoms, 5×5×5 k-mesh, 10×10×10 k-mesh for the density of states): 27 to 66 s each on 16 vCPUs.", "Of these, the runs added for the analysis of the shells (methods run: r²SCAN) used 7.2 vCPU-minutes.", "Of these, the runs added for the analysis of the Fermi level (methods run: r²SCAN) used 18 vCPU-minutes.", "A calculation may also rest on runs that weren't added for it."]}}